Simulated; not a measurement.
{"formula": "Ca2ZnIrO6", "space_group": "C2/m", "property": "refractive index and optical absorption", "method": {"name": "r²SCAN by independent particles, moved to HSE06's gap, without excitons, local fields, phonons or spin–orbit coupling", "program": "dft", "known_error": "We have no test on magnets, and in our tests on 54 other crystals with direct gaps over 1.2 eV, it missed the refractive index measured below the gap by 3% on average."}, "notes": ["Spin–orbit coupling, which is left out, may change the gap and this spectrum.", "The onsets share the error of HSE06's gap. In our one test on a magnet of a 4d or 5d metal HSE06's gap was about 2 eV wider than the measured one, and in 44 magnetic insulators of 3d metals it missed by 0.7 eV on average.", "The remaining notes are on the crystal's structure and ground state.", "With spin–orbit coupling a gap in r²SCAN is usually too narrow, so it needn't be nearer the real one than the gap without.", "The magnetic orders were compared without spin–orbit coupling, which is strong on Ir, and can change which is lowest.", "r²SCAN can choose the wrong magnetic order, or give one to a crystal that really has none."], "caution": "Some of these results are doubtful; see the notes after them.", "structure": {"cell": {"a": 9.444, "b": 5.451, "c": 5.508, "beta": 124.85}, "sites": [["Ca", "4i", 0.2491, 0, 0.7315], ["Zn", "2a", 0, 0, 0], ["Ir", "2d", 0, 0.5, 0.5], ["O", "4i", 0.2627, 0, 0.1623], ["O", "8j", 0.0564, 0.2545, 0.3165]], "relaxed_in": "r²SCAN", "starting_structure": "a calculated one from the Alexandria database"}, "values": {"refractive_index_at_long_wavelengths": 2.56, "electronic_permittivity": 6.54, "refractive_index_at_589_nm": 3.31, "refractive_index_at_589_nm_by_polarisation": {"at 28° from a": 3.03, "at 62° from a": 3.37, "at 23° from b": 3.53}, "birefringence_at_long_wavelengths": 0.102, "birefringence_at_589_nm": 0.495, "abbe_number": null, "onset_of_direct_absorption_at_1_per_μm_eV": 1.98, "onset_above_band_gap_eV": 0.25, "onset_of_direct_absorption_at_10_per_μm_eV": 2.17, "direct_absorption_at_589_nm_per_μm": 5.2, "efficiency_of_an_ideal_solar_cell_0.5_μm_thick_by_direct_absorption_percent": 20.0}, "ground_state": {"method": "r²SCAN", "program": "dft", "energy_above_hull_meV_per_atom": 14, "magnetic_order": "antiferromagnetic"}, "notes_on_the_results": {"notes": ["Every transition is moved up by 1.17 eV, which makes the least direct gap 1.94 eV, as in HSE06. The band gap in HSE06 is 1.73 eV, and without phonons nothing is absorbed between the two.", "The transition across r²SCAN's least direct gap is weak: its Kane energy 2|p|²/m is 0.03 eV, as a mean over polarisations. No transition at that point up to 3.0 eV higher has a mean Kane energy of 1 eV.", "Some polarisation reaches 1 per μm at 1.95 eV, and at 2.12 eV all of them do, a spread of 0.17 eV. The first polarisation lies at 39° from c and the last at 26° from a, 79° apart.", "Up to 9 eV, the mean ε₂, smoothed by 0.1 eV, has peaks of 7.8 at 2.5 eV, 6.5 at 3.2 eV, 6.6 at 3.8 eV and 5.6 at 6.4 eV.", "Light of 589 nm lies above the direct gap, so the index there is the real part of a complex one, which we haven't tested and which can change fast with the wavelength. The mean index doesn't rise from 656 nm to 486, where it is 3.02 and 2.34, so it has no Abbe number.", "Sunlight (AM1.5G) offers 21.7 mA/cm² above the band gap of 1.73 eV, of which a film 500 nm thick on a mirror, with no reflection at its front, absorbs 15.3 by direct transitions. With only the radiative loss of a perfect absorber with that gap, a film's efficiency would be 20.0%. That is as uncertain as the absorption near the edge.", "The shift exceeds the gap that it corrects, so the strength of the absorption near the edge is uncertain. Where that absorption is strong, the index is uncertain too, even at long wavelengths. In a magnet one shift for all transitions is crude, and those within an ion's own shell, which colour many such crystals, are missing. Its magnetic order, with its orbitals, has less symmetry than the given structure, and so adds to any difference between polarisations. Domains, or warmth, would average that part out. If p, d or f levels of Ir form a band edge, spin–orbit coupling mixes them, which can brighten a weak or forbidden transition, though not one that parity forbids, and can shrink the spread between polarisations.", "HSE06 can hold up moments and open a false gap in a compound of a 4d or 5d metal that is really a metal, as many ruthenates and molybdates are.", "The remaining notes are on the crystal's structure and ground state.", "Without a U, the gap in r²SCAN of a compound with moments on an open d shell can be several times too narrow."]}, "run_times": {"this_property": ["HSE06 single point with band energies (20 atoms, 32 k-points, bands at 2 k-points, spin-polarised): 35 s on 16 vCPUs (AMD EPYC).", "r²SCAN single point with independent-particle optics (20 atoms, 168 k-points, 84-point k-mesh for the optics, 169 bands, k·p interpolation between the k-points, spin-polarised): 69 s on 16 vCPUs (AMD EPYC).", "r²SCAN single point with independent-particle optics (20 atoms, 168 k-points, 1 k-point for the optics, 56 empty bands, spin-polarised): 62 s on 16 vCPUs (AMD EPYC).", "Together these used 44 vCPU-minutes."]}}